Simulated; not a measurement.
{"formula": "CaEu3N2H2", "space_group": "Cm", "property": "magnetic ground state among collinear orders", "method": {"name": "r²SCAN", "program": "dft", "known_error": "On compounds whose moments are Eu's in our tests, it told rightly whether a magnet has a net moment or is an antiferromagnet in 40 of 65, gave a net moment to 25 of the 51 antiferromagnets, and gave moments to all 6 that have no magnetic order. Its competing phases and elements may have used any of our builds. Put on one zero, their energies agreed within 0.13 meV per atom in nine of ten, but about one magnetic run in fifty ended in another state."}, "notes": ["The moments are spins alone, and a site's is that within a sphere whose radius is about 0.4 of its atom's shortest bond.", "A label such as Eu1 counts that element's sites, in the structure's order.", "The polarisation is averaged over about 0.1 eV.", "r²SCAN can make the volume of a compound of divalent Eu 5% too small.", "r²SCAN can choose the wrong magnetic order in a metal."], "caution": "Some of these results are doubtful; see the notes after them.", "values": {"magnetic_order": "ferromagnetic", "kind_of_order_is_decided_in_this_method": true, "net_moment_μB_per_formula_unit": 21.0, "magnetisation_T": 1.8, "site_moments_μB": {"Eu1": 6.58, "Eu2": 6.59, "Eu3": 6.6, "N1": -0.18, "N2": -0.15}, "spin_polarisation_at_fermi_level_percent": 100, "whole_band_gap_of_the_insulating_spin_eV": 2.66, "list_of_orders": [{"order": "parallel spins", "energy_meV_per_magnetic_atom": 0}, {"order": "spins opposed in none of the Eu1–Eu2 pairs at 3.44 Å, none of the Eu2–Eu3 pairs at 3.45 Å, half of the Eu1–Eu3 pairs at 3.61 Å, none of the Eu2–Eu3 pairs at 3.89 Å and 1/3 at 4.99 Å", "energy_meV_per_magnetic_atom": 24}, {"order": "spins opposed in none of the Eu1–Eu2 pairs at 3.44 Å, none of the Eu2–Eu3 pairs at 3.45 Å, none of the Eu1–Eu3 pairs at 3.61 Å, all of the Eu2–Eu3 pairs at 3.89 Å and none at 4.99 Å", "energy_meV_per_magnetic_atom": 28}, {"order": "spins opposed in all of the Eu1–Eu2 pairs at 3.44 Å, all of the Eu2–Eu3 pairs at 3.45 Å, none of the Eu1–Eu3 pairs at 3.61 Å, none of the Eu2–Eu3 pairs at 3.89 Å and all at 4.99 Å", "energy_meV_per_magnetic_atom": 40}]}, "structure": {"cell": {"a": 12.235, "b": 3.604, "c": 6.258, "beta": 99.93}, "sites": [["Ca", "2a", 0, 0, 0], ["Eu", "2a", 0.2207, 0, 0.7414], ["Eu", "2a", 0.4927, 0, 0.4991], ["Eu", "2a", 0.7205, 0, 0.2408], ["N", "2a", 0.1061, 0, 0.3698], ["N", "2a", 0.6089, 0, 0.8697], ["H", "2a", 0.3654, 0, 0.1102], ["H", "2a", 0.8631, 0, 0.6398]], "relaxed_in": "r²SCAN", "starting_structure": "a calculated one, made by putting other elements into a structure from the Materials Project or the Crystallography Open Database and relaxing it with the learned potential PET-OMat"}, "ground_state": {"method": "r²SCAN", "program": "dft", "energy_above_hull_meV_per_atom": 11}, "notes_on_the_results": {"notes": ["By their coarse meshes of k-points, the list's energies can be several meV off.", "The pairs that N bridges at over 140° are Eu–N–Eu at 4.99 Å (179 to 180°).", "This is the lowest state found from 24 collinear starts. The list's distances and energies, per Eu, are from rougher runs with fewer k-points, on the structure relaxed from parallel spins. With the two compared states relaxed and with the full k-points, the best other state lies 23 meV per Eu higher. The list leaves out further states, from +46 up.", "It is a half-metal, with its gap in the minority spin. r²SCAN puts europium's filled 4f states too high, which often closes a gap, and then makes its magnetic order and spin polarisation unreliable. In that functional the crystal's electrons nearly fill whole bands, so the real one may well be a semiconductor."]}}